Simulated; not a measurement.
{"formula": "Sr2Au2Zn3", "space_group": "C2/m", "property": "Mössbauer parameters", "of": {"nucleus": "197Au"}, "method": {"name": "r²SCAN", "program": "dft", "known_error": "Those of linear gold(I) were 11 to 38% too small, and those of square-planar gold(III) up to 1.9 mm/s off, most of all where the measured one is near zero."}, "notes": ["Spin–orbit coupling is left out, which can move the gradients at and beside Au. In our tests it moved some heavy elements' by next to nothing, and Bi's in Bi₂Se₃ by over half.", "The line was fitted to shifts from −1.47 to +2.45 mm/s, so one outside that range may be further off."], "structure": {"cell": {"a": 11.243, "b": 4.246, "c": 7.555, "beta": 117.31}, "sites": [["Sr", "4i", 0.3663, 0, 0.2376], ["Au", "4i", 0.36, 0, 0.7936], ["Zn", "2a", 0, 0, 0], ["Zn", "4i", 0.1492, 0, 0.4286]], "relaxed_in": "r²SCAN", "starting_structure": "a calculated one from the Alexandria database"}, "values": {"sites": {"Au": {"isomer_shift_mm_per_s": null, "quadrupole_splitting_mm_per_s": 2.29, "Vzz_1e21_V_per_m2": 21.3, "asymmetry": 0.29, "Vzz_axis": "at 70° to its shortest bond (to Zn)"}}}, "ground_state": {"method": "r²SCAN", "program": "dft", "energy_above_hull_meV_per_atom": 66, "magnetic_order": "none"}, "notes_on_the_results": {"notes": ["The parameters are for atoms at rest. Velocities are for the γ ray of 77.3 keV. The splitting has the sign of eQVzz, for the ground level's tabulated quadrupole moment Q of +547 mb (Stone, IAEA, INDC(NDS)-0833, 2021).", "At Au the isomer shift comes out as +5.08 mm/s.", "By Löwdin's projections in the DFT code, Au's d orbitals hold 9.72 electrons, and dxy + dx²−y² − (dxz + dyz)/2 − dz² is 0.00, with z along the axis of Vzz. These counts move charge from anions to cations, so they compare only between sites with like neighbours, and to about 0.03 electron. A positive imbalance makes Vzz more positive, but uneven p orbitals, which aren't counted, often outweigh it.", "The isomer shift is against a source in Pt, from the density at the nucleus by a straight line that is fitted to the measured shifts of 12 sites. It misses those by nearly a fifth of their range, so the shift isn't given as a value."]}, "run_times": {"this_property": ["r²SCAN single point with electric field gradients (7 atoms, 2,673 k-points): 24 s on 16 vCPUs (Intel Xeon).", "r²SCAN single point with electric field gradients on a coarser k-mesh as a check (7 atoms, 1,344 k-points): 2.3 min on 4 vCPUs (Intel Xeon).", "r²SCAN single point (7 atoms, 576 k-points): 12 s on 16 vCPUs (AMD EPYC).", "Together these used 19 vCPU-minutes."]}}